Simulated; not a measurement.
{"formula": "SrCa2LaIn4", "space_group": "R-3m", "property": "orbital make-up of the electronic states", "method": {"name": "r²SCAN, with Löwdin's projections of the states", "program": "our DFT code", "known_error": "In our tests on 61 crystals, our DFT code and VASP agreed within 0.05 eV on a centre and 1 point on a share nine times in ten, but another choice of orbitals often changes a share by 10 to 60% of itself, and typically moves a centre by 0.1 eV, or by 0.3 for an early metal's d and 0.7 for a metal's p."}, "notes": ["Our DFT code projects the states on free atoms' orbitals, made orthogonal by Löwdin's method, and our own script averages over energy, so counts and shares are approximate.", "A shell's centre is the mean energy of the middle 80% of its filled states, over all its element's atoms, and its marks are the means around their 10% and 90% points. Its count includes its share of the bonds, so a formally empty shell has one too.", "Energies are from the Fermi level, and states are counted down to −12 eV, or −17 for La 5d, In 5s and In 5p. A shell may have gaps between its marks, so its centre is a mean and needn't be a level. Weight in a distant band can pull a mark far out, and the centre too.", "Densities of states are of both spins, and are converged to about 5%, except beside narrow peaks and in dips. Those at the Fermi level are averaged over about 0.1 eV, so beside a steep edge they take in its tail.", "The rest of the states lies in shells that aren't named, such as most elements' outer s, or in no orbital, as between the atoms. Most metals' empty p shells aren't projected on, so their neighbours' counts and shares take in part of that weight.", "The empty d shells of Sr and Ca are projected on for the shares, and not for the counts.", "The d shells of Sr, Ca and La are wide enough to take in part of the neighbours' states, so their weight in the filled states and at the Fermi level can be too high.", "The f shell of La is empty in the free atom, so its count is mixed in from other states, and its weight in the filled states and at the Fermi level depends much on the projection.", "These states are calculated without spin–orbit coupling, which would split In 5p."], "values": {"filled_shells": {"La 5d": {"electrons_per_atom": 2.3, "centre_eV": -2.05, "lower_mark_eV": -5.4, "upper_mark_eV": -0.4}, "La 4f": {"electrons_per_atom": 0.1, "centre_eV": -0.88, "lower_mark_eV": -3.0, "upper_mark_eV": -0.1}, "In 5s": {"electrons_per_atom": 1.5, "centre_eV": -5.34, "lower_mark_eV": -6.5, "upper_mark_eV": -3.0}, "In 5p": {"electrons_per_atom": 2.5, "centre_eV": -1.5, "lower_mark_eV": -3.9, "upper_mark_eV": -0.4}}, "states_at_the_fermi_level_per_eV_per_atom": 0.57, "mean_states_per_eV_per_atom_in_ranges_from_the_fermi_level": {"−1.5 to 0 eV": 0.61, "−0.3 to 0 eV": 0.52, "0 to 0.3 eV": 0.54, "0 to 1.5 eV": 0.71}, "shares_at_the_fermi_level_percent": {"In 5p": 47, "Ca 3d": 20, "La 5d": 16, "Sr 4d": 6, "In 5s": 4, "La 4f": 3, "the rest": 4}, "states_at_the_fermi_level_per_eV_per_atom_of_its_element": {"Sr 4d": 0.28, "Ca 3d": 0.45, "La 5d": 0.74, "La 4f": 0.15, "In 5s": 0.041, "In 5p": 0.54}}, "structure": {"cell": {"a": 5.546, "c": 27.269}, "sites": [["Sr", "3a", 0, 0, 0], ["Ca", "6c", 0, 0, 0.2509], ["La", "3b", 0, 0, 0.5], ["In", "6c", 0, 0, 0.1252], ["In", "6c", 0, 0, 0.3768]], "relaxed_in": "r²SCAN", "starting_structure": "a calculated one from the Alexandria database"}, "ground_state": {"method": "r²SCAN", "program": "our DFT code", "energy_above_hull_meV_per_atom": 14, "magnetic_order": "none"}, "notes_on_the_results": {"notes": ["Within 1.5 eV of the Fermi level the density of states, per eV and atom and averaged over about 0.1 eV, is highest (1.38) at the upper end of that range. Within 1.5 eV of the Fermi level it is lowest (0.39) at −0.35 eV."]}, "run_times": {"this_property": ["Our DFT code, r²SCAN single point with density of states, 2 runs (8 atoms, 8×8×8 k-mesh, 14×14×14 k-mesh for the density of states): 32 to 36 s each on 16 vCPUs (AMD EPYC).", "Of these, the runs added for the analysis of the shells (methods run: r²SCAN) used 9.6 vCPU-minutes.", "Of these, the runs added for the analysis of the Fermi level (methods run: r²SCAN) used 8.5 vCPU-minutes.", "A calculation may also rest on runs that weren't added for it."]}}